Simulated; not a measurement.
{"formula": "MgZnNiTi3O9", "space_group": "P3", "property": "piezoelectric response", "method": {"name": "r²SCAN+U (U = 2.4 eV on Ni and 1.4 eV on Ti), from the Berry phases and stresses of strained cells, the Born charges and the vibrations at Γ, at 0 K, with those charges from Berry phases, and with the electronic permittivity in HSE06, in its magnetic order", "program": "dft", "known_error": "In our tests of r²SCAN on three crystals like wurtzite, d₃₃ was 2 to 20% from the measured one, and a soft crystal's coefficients, or those whose electrons' and atoms' parts largely cancel, can be much further off; none of those tests was on a magnet."}, "notes": ["Perturbation theory here doesn't take r²SCAN with spin, so the electronic permittivity, on which k² and g rest in part, is HSE06's. In our tests HSE06's electronic permittivity was 5% below the measured one in MnO, and 7 to 25% below PBEsol+U's in four oxides.", "The coefficients are the independent ones of one domain, in Voigt's notation, with x along a and y in the plane of a and b. e is for a held strain, and d for a free crystal. Both change sign in the inverted crystal.", "The remaining notes are on the crystal's structure and ground state.", "In our tests on oxides of divalent Mn or Ni, the gap in r²SCAN with a U was mostly too narrow, by up to 1.8 eV.", "r²SCAN+U can choose the wrong magnetic order, or give one to a crystal that really has none."], "caution": "Some of these results are doubtful; see the notes after them.", "structure": {"cell": {"a": 5.058, "c": 13.861}, "sites": [["Mg", "1a", 0, 0, 0], ["Mg", "1b", "1/3", "2/3", 0.3322], ["Zn", "1a", 0, 0, 0.7125], ["Zn", "1c", "2/3", "1/3", 0.6578], ["Ni", "1b", "1/3", "2/3", 0.0379], ["Ni", "1c", "2/3", "1/3", 0.3705], ["Ti", "1a", 0, 0, 0.2089], ["Ti", "1a", 0, 0, 0.4971], ["Ti", "1b", "1/3", "2/3", 0.5406], ["Ti", "1b", "1/3", "2/3", 0.8325], ["Ti", "1c", "2/3", "1/3", 0.1638], ["Ti", "1c", "2/3", "1/3", 0.8743], ["O", "3d", 0.0175, 0.6473, 0.9338], ["O", "3d", 0.0201, 0.7049, 0.5988], ["O", "3d", 0.0357, 0.3522, 0.4397], ["O", "3d", 0.3141, 0.0166, 0.1071], ["O", "3d", 0.3518, 0.3141, 0.2665], ["O", "3d", 0.3705, 0.0176, 0.7746]], "relaxed_in": "r²SCAN+U (U = 2.4 eV on Ni and 1.4 eV on Ti)", "starting_structure": "a calculated one from the Materials Project"}, "values": {"largest_longitudinal_e_C_per_m2": 0.2, "largest_longitudinal_d_pC_per_N": 1.2, "largest_shear_d_pC_per_N": 2.1, "size_of_hydrostatic_d_pC_per_N": 0.3, "largest_longitudinal_g_mV_m_per_N": 6.5, "largest_thickness_coupling_k2_percent": 0.1, "largest_shear_thickness_coupling_k2_percent": 0.1, "largest_clamped_film_e31f_C_per_m2": 0.2, "largest_harvesting_figure_GPa": 0.2, "e_C_per_m2": {"e11": -0.13, "e14": -0.02, "e15": -0.1, "e22": -0.01, "e31": -0.13, "e33": 0.04}, "d_pC_per_N": {"d11": -0.8, "d14": -0.6, "d15": -1.5, "d22": 0.1, "d31": -0.3, "d33": 0.4}, "elastic_constants_GPa": {"C11": 347, "C12": 164, "C13": 110, "C33": 282, "C44": 67.4, "C14": -14.9, "C15": -0.5}}, "ground_state": {"method": "r²SCAN+U", "program": "dft", "energy_above_hull_meV_per_atom": 12, "magnetic_order": "ferrimagnetic", "kind_of_order_is_decided_in_this_method": false}, "notes_on_the_results": {"notes": ["The longitudinal e is largest in size along (x, y, z) = (0.91, 0.00, 0.41), at −0.20 C/m². Of that, −0.03 comes from the electrons with the atoms held, and −0.17 from the atoms' shifts, to which the vibration at 327 cm⁻¹ (52% O, 24% Ti and 23% Mg, by kinetic energy) gives −0.13.", "A plate's most nearly longitudinal thickness vibration has a coupling k² of up to 0.1%, with the plate's normal along (x, y, z) = (−0.45, 0.73, 0.51). Along it, the static permittivity with the cell held is 19.7, and the stiffness against stretching is 301 GPa. A shear thickness vibration's k² is up to 0.1%, with the normal along (x, y, z) = (0.74, 0.67, 0.05). Its motion is along (x, y, z) = (0.22, −0.23, 0.95), with an e of 0.12 C/m² in size and a stiffness at zero field of 64.8 GPa. The static permittivity along that normal is 21.7.", "In a film that its substrate holds in the plane, the transverse coefficient e₃₁,f, which is the charge on its faces for a stretch in the plane, is up to 0.20 C/m² in size, with the film's normal along (x, y, z) = (−0.53, 0.84, 0.10). With that normal, e₃₁,f is +0.20 C/m² for a stretch along (x, y, z) = (0.84, 0.50, 0.21), against +0.08 for one across that. Of the +0.20, +0.07 comes from the electrons with the atoms held, and +0.13 from the atoms' shifts, to which the vibration at 327 cm⁻¹ (52% O, 24% Ti and 23% Mg, by kinetic energy) gives +0.15. The harvesting figure e₃₁,f²/ε is up to 0.20 GPa, with the normal along (x, y, z) = (−0.52, 0.84, 0.14), where the film's relative permittivity is 21.6.", "In size, the largest longitudinal d is 1.2 pC/N, along (x, y, z) = (−0.49, 0.78, 0.39). The largest voltage coefficient g of a plate with electrodes on its faces, which is d over the free crystal's permittivity, both along its normal, is 6.5 mV m/N, along (x, y, z) = (−0.48, 0.76, 0.45). The largest shear coefficient of any cut is 2.1 pC/N in size, with the field along (x, y, z) = (0.00, 1.00, 0.06), and the shear in a plane that contains the field. The hydrostatic coefficient, which is the polarisation that an equal pressure on all sides gives, is 0.3 pC/N in size. For a field along the polar axis, in whichever sense gives the larger result, the least of the three principal strain coefficients is −0.3 pC/N. That is no further from zero than its error of 0.8 pC/N, so its sign isn't settled.", "For comparison, the crystal was relaxed again and calculated wholly in PBEsol, with a U of 6.2 eV on Ni. Its volume there is 0.8% smaller. Its gap on the k-mesh is then 3.10 eV. That gives a largest longitudinal e of 0.21 C/m² and d of 1.2 pC/N. That relaxation, and any run in PBEsol with phonons or Berry phases, count in this record's times, but not in its values.", "The remaining notes are on the crystal's structure and ground state.", "The magnetic order is undecided, since the lowest states are too close to rank with confidence. Its opposed Ni moments are equal, as in an antiferromagnet, and it counts as ferrimagnetic only because no symmetry relates their sites."]}, "run_times": {"this_property": ["r²SCAN+U finite-difference Γ-point phonons with their ground state (30 atoms, 36 k-points, spin-polarised): 13 min on 16 vCPUs (AMD EPYC).", "r²SCAN+U single point with Berry-phase polarisation, 66 runs (30 atoms, 50 k-points, spin-polarised): 16 to 54 s each on 16 vCPUs (AMD EPYC), summing to 33 min.", "HSE06 single point (30 atoms, 9 k-points, spin-polarised): 41 s on 16 vCPUs (AMD EPYC).", "HSE06 DFPT permittivity and Born charges with their ground state (30 atoms, 9 k-points, further k-points of its own for the field's response, spin-polarised): 7.1 min on 16 vCPUs (AMD EPYC).", "PBEsol+U single point (30 atoms, 36 k-points, spin-polarised): 16 s on 4 vCPUs (AMD EPYC).", "PBEsol+U single point (30 atoms, 144 k-points, spin-polarised): 21 s on 16 vCPUs (AMD EPYC).", "PBEsol+U relaxation (30 atoms, 36 k-points, spin-polarised, 6 steps): 17 s on 16 vCPUs (AMD EPYC).", "PBEsol+U single point with band energies, 2 runs (30 atoms, 144 k-points, spin-polarised): 36 s (bands at 51 k-points) and 38 s (bands at 43 k-points) on 16 vCPUs (AMD EPYC).", "PBEsol+U DFPT Γ-point phonons, permittivity and Born charges with their ground state (30 atoms, 36 k-points, further k-points of its own for the field's response, spin-polarised): 2.8 min on 16 vCPUs (AMD EPYC).", "PBEsol+U single point with Berry-phase polarisation (30 atoms, 50 k-points, spin-polarised): 28 s on 4 vCPUs (AMD EPYC).", "PBEsol+U single point with Berry-phase polarisation, 4 runs (30 atoms, 50 k-points, spin-polarised): 23 to 24 s each on 16 vCPUs (AMD EPYC), summing to 95 s.", "Together these used 16 vCPU-hours."]}}